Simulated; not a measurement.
{"formula": "Ba2NbMoO6", "space_group": "Fm-3m", "property": "relaxed structure and formation energy", "method": {"name": "r²SCAN+U (U = 2.7 eV on Mo)", "program": "dft", "known_error": "On oxides and halides with a U in our tests, it missed measured formation enthalpies by 0.03 eV per atom and volumes by 1% on average. Its competing phases and elements may have used any of our builds. Put on one zero, their energies agreed within 0.13 meV per atom in nine of ten, but about one magnetic run in fifty ended in another state."}, "notes": ["A learned potential took the relaxation's first steps, and DFT finished it. No distortion of lower symmetry was looked for, except any that an order of spins or orbitals brings, so the crystal may be unstable against one.", "The hull is built from a list of measured and predicted phases of these elements, in the same method. Most of those were relaxed by a learned potential and then loosely by DFT, which in a few left the potential's cell as it was.", "The energies of the metals with a U, and of O₂, F₂ and Cl₂, each have a shift that is fitted to measured formation enthalpies.", "The formation energy is relative to bcc Ba, bcc Nb, Mo's fitted energy and O₂'s fitted energy.", "Our list of phases has no other structure of this formula, so none was compared.", "Its gap is called direct or indirect in the zone of the magnetic cell, which is twice as large as the crystal's primitive cell and folds its bands.", "The gap in r²SCAN+U may be too narrow, but a U on Mo or W can also open a gap in a crystal that is really a metal.", "r²SCAN+U can choose the wrong magnetic order, or give one to a crystal that really has none."], "caution": "Some of these results are doubtful; see the notes after them.", "structure": {"cell": {"a": 8.228}, "sites": [["Ba", "8c", 0.25, 0.25, 0.25], ["Nb", "4a", 0, 0, 0], ["Mo", "4b", 0.5, 0.5, 0.5], ["O", "24e", 0.2426, 0, 0]], "relaxed_in": "r²SCAN+U (U = 2.7 eV on Mo)", "before_relaxation": {"source": "a calculated one from the Alexandria database", "space_group": "Fm-3m", "cell": {"a": 8.36}, "sites": [["Ba", "8c", 0.25, 0.25, 0.25], ["Nb", "4a", 0, 0, 0], ["Mo", "4b", 0.5, 0.5, 0.5], ["O", "24e", 0.2422, 0, 0]]}}, "values": {"formation_energy_eV_per_atom": -3.039, "energy_above_hull_meV_per_atom": 0, "band_gap_eV": 1.41, "gap_is_direct": false, "least_direct_gap_eV": 1.93, "density_g_per_cm3": 6.67, "volume_Å3_per_atom": 13.93, "magnetic_order": "antiferromagnetic", "kind_of_order_is_decided_in_this_method": true, "net_moment_μB_per_formula_unit": 0.0, "dimensions_of_bonding": 3, "is_polar": false, "nearest_neighbours_Å": {"Nb–O": 2.0, "Mo–O": 2.12, "Ba–O": 2.91}, "neighbours": {"Ba": "12 O at 2.91 Å [BaO₁₂ cuboctahedron]", "Nb": "6 O at 2.00 Å [NbO₆ octahedron]", "Mo": "6 O at 2.12 Å [MoO₆ octahedron]", "O": "1 Nb at 2.00 Å, 1 Mo at 2.12 Å (Nb–O–Mo 180°) and 4 Ba at 2.91 Å"}, "shortest_distances_of_other_pairs_Å": {"Ba–Nb": 3.56, "Ba–Mo": 3.56}, "lowest_mixture_of_other_formulas": [{"formula": "Ba5Nb4O15", "space_group": "P-3m1", "share_of_atoms": 0.6, "formation_energy_eV_per_atom": -3.303, "structure_is_from": "the Materials Project"}, {"formula": "BaMoO3", "space_group": "P4/mmm", "share_of_atoms": 0.375, "formation_energy_eV_per_atom": -2.641, "structure_is_by_analogy": true}, {"formula": "Mo", "share_of_atoms": 0.025}], "energy_above_that_mixture_meV_per_atom": -66}, "notes_on_the_results": {"notes": ["Through its 12 O, Ba shares faces with 6 Ba, 4 Nb and 4 Mo, and corners with 12 Ba. Through its 6 O, Nb shares faces with 8 Ba, and corners with 6 Mo. Through its 6 O, Mo shares faces with 8 Ba, and corners with 6 Nb.", "The relaxed crystal is itself among the listed phases, one from Alexandria.", "The lowest calculated mixture of competing phases rests on the fitted energy of Mo, with which that metal's compounds are usually off by 0.1 eV for each of its atoms, and seldom by over 0.3. Alloys and other metal-rich compounds of Mo are left out in r²SCAN+U, and one of them might lower the mixture.", "Occupations of the d shells' natural orbitals, out of 1 for each spin, with U = 2.7 eV on Mo: Mo, majority 0.97, 0.96 × 2, 0.30 × 2 and minority 0.26 × 2, 0.13 × 2, 0.12."]}, "run_times": {"relaxation_and_ground_state": ["The learned potential PET-MAD, first guess at the structure, which DFT may not use (10 atoms): 13 s on 4 vCPUs (AMD EPYC).", "r²SCAN+U single point, 6 runs (spin-polarised): from 4 s (10 atoms, 4×4×4 k-mesh, light settings) to 14 s (20 atoms, 32 k-points, light settings) on 4 vCPUs (AMD EPYC), summing to 63 s.", "r²SCAN+U single point (20 atoms, 150 k-points, spin-polarised): 11 s on 16 vCPUs (AMD EPYC).", "r²SCAN+U relaxation (10 atoms, 5×5×5 k-mesh, spin-polarised, 5 steps): 8 s on 4 vCPUs (AMD EPYC).", "r²SCAN+U relaxation (20 atoms, 36 k-points, spin-polarised, 5 steps): 10 s on 16 vCPUs (AMD EPYC).", "r²SCAN+U single point (10 atoms, 4×4×4 k-mesh, light settings): 2 s on 4 vCPUs (AMD EPYC).", "r²SCAN+U single point with band energies, 3 runs (20 atoms, 150 k-points, spin-polarised): from 12 s (bands at 18 k-points) to 22 s (bands at 66 k-points) on 16 vCPUs (AMD EPYC), summing to 47 s.", "Together these used 24 vCPU-minutes."]}}